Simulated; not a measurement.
{"formula": "AgZn2AlS4", "space_group": "I-42m", "property": "point defect", "of": {"defect": "Yb on Ag's site"}, "method": {"name": "r²SCAN supercell at one k-point, searched from several starting structures in PBEsol, corrected for its size, and set against HSE06's band edges", "program": "VASP 6.6.1, with our DFT code for the band edges and the permittivity, and pydefect 0.10.1 for the correction", "known_error": "Levels of a 4f shell weren't checked against measurement, but in r²SCAN Eu's lay 1.1 and 2.9 eV nearer the valence band, in two crystals, than an empirical model of spectra puts them; formation energies were 0.5 eV off for Schottky and Frenkel pairs, nearly all in halides, and a like calculation of neutral oxygen vacancies was 0.8 eV off."}, "notes": ["Charges from +2 to −1 were calculated, in a supercell of 48 atoms whose images lie 10.2 Å apart. There, at one mean-value k-point, away from Γ, VASP relaxed eleven defect structures with PBEsol, and then, with r²SCAN, the best at each charge that the defect held. A relaxation stops, often at its first step in the second functional, once it is predicted to gain under 4 meV more in the first or 8 meV in the second, and that gain is counted. One that runs out of steps may have up to 50 meV left. The size correction (after Kumagai and Oba) uses a static permittivity of 8.1 to 8.3 by axis.", "The remaining notes are on the crystal's structure and ground state.", "r²SCAN puts Cu's and Ag's filled d levels too high, so such a compound's gap is typically 0.6 to 1.1 eV too narrow, and can close."], "caution": "Some of these results are doubtful; see the notes after them.", "structure": {"cell": {"a": 5.538, "c": 10.63}, "sites": [["Ag", "2a", 0, 0, 0], ["Zn", "4d", 0, 0.5, 0.25], ["Al", "2b", 0, 0, 0.5], ["S", "8i", 0.2292, 0.2292, 0.3711]], "relaxed_in": "r²SCAN", "starting_structure": "a calculated one from the Alexandria database"}, "values": {"host_band_gap_eV": 3.09, "stable_charges": [2, 1, 0], "transition_levels": [{"charges": "+2/+1", "above_valence_band_eV": 0.65, "below_conduction_band_eV": 2.44}, {"charges": "+1/0", "above_valence_band_eV": 3.04, "below_conduction_band_eV": 0.04, "kind": "shallow donor"}], "formation_energy_with_fermi_level_at_valence_band_top_eV": {"+2": -0.9, "+1": -0.24, "0": 2.8, "-1": 6.17}, "formation_energy_with_fermi_level_in_mid_gap_eV": 1.3, "growth_for_these_energies": {"favours_the_defect": "most", "chemical_potentials_from_elements_at_0_K_eV": {"Yb": -4.08, "Ag": 0.0}, "in_equilibrium_with": ["the phases into which the crystal would decompose, in its place", "elemental Ag", "solid ZnS from the Materials Project", "solid YbS from the Materials Project", "solid ZnAl₂S₄ from the Materials Project"]}, "unpaired_electrons": {"+2": 1, "+1": 0}, "capture_of_a_carrier": {"charge_before": 2, "captures": "electron", "zero_phonon_line_eV": 2.44, "relaxation_energy_eV": 0.12, "mean_phonon_energy_meV": null, "huang_rhys_factor": null, "classical_barrier_to_nonradiative_capture_eV": null, "emission_peak_if_radiative_eV": 2.32, "emission_width_at_300_K_eV": 0.19}}, "ground_state": {"method": "r²SCAN", "program": "our DFT code", "energy_above_hull_meV_per_atom": 13, "magnetic_order": "none"}, "notes_on_the_results": {"notes": ["Aligned by the mean electrostatic potential, HSE06's valence-band top lies 0.51 eV below r²SCAN's, and its conduction-band bottom 0.16 eV above r²SCAN's, whose gap is 2.41 eV with the supercell's settings. Unless it is said below, a deep level stays put while those edges move, so its depth changes by that edge's shift.", "The level (+1/0) is shallow: no deeper state of its electron was found by a search that began in PBEsol, and a hydrogen-like model with a calculated band mass of 0.23 free-electron masses binds it by roughly 0.045 eV. No negative state was found to be stable in the gap (though the crossing (+1/−1) lies only 0.12 eV inside the conduction band).", "At a charge of +1, it has 4 S at 2.63 Å, where Ag had 4 S at 2.52 Å. At a charge of +2, with one unpaired electron and 64% of the atoms' spin on one Yb, it has 4 S at 2.62 Å, where Ag had 4 S at 2.52 Å.", "At a charge of −1 it or the atoms near it can rearrange, but the best such structure that was found misses being stable by 0.28 eV where it comes nearest: it has 4 S at 2.62 to 2.70 Å and 1 Zn at 2.85 Å, where Ag had 4 S at 2.52 Å, and one Zn atom has moved 1.2 Å towards the defect's site.", "These energies put the crystal 13 meV per atom above its competing phases of other formulas, which is within the functional's error, so it is taken as level with them, which narrows the chemical potentials' range or fixes them.", "At a charge of +2 the defect can capture an electron from the conduction-band bottom, which frees 2.44 eV. The atoms then move, by 0.8 amu^½ Å in mass-weighted distance, and give 0.12 eV to phonons, so the emission peaks at 2.32 eV. Of that relaxation, 0.08 eV is the correction for the cell's size, mostly for the ions' polarisation beyond it. The motion and its forces are only those within the cell. They relax too little within the cell for the phonons' energy to be told from noise, but by a classical estimate the band is 0.19 eV wide at half its height at 300 K. As it came, that energy is 40 meV, for a Huang–Rhys factor of 3.0, which is only for information. The two states' parabolas cross 11.2 eV up, which is the classical barrier to capture without light. Any error in HSE06's gap passes into these energies. This isn't the light of a transition within Yb's own d or f shells, which wasn't calculated. With so little relaxation the barrier can't be told from noise either. In our tests in GaN, this method's emission peaks were 0.15 to 0.9 eV too low.", "Where Yb has a partly filled d or f shell, its levels are less sure, since r²SCAN misplaces such a shell. Spin–orbit coupling is left out, though it is strong in the f shell of Yb. At a charge of −1 the extra electrons spread widely from each of the search's usual starting structures that settled in PBEsol, whose conduction band lies too low. So four distorted starting structures were relaxed again at a k-point where that band lies 0.66 eV higher. The lowest structure that kept those electrons localised was relaxed in r²SCAN at the usual k-point, and kept them there too.", "With the Fermi level less than 0.45 eV above the valence-band top its energy is below zero, so it would form until it had pushed the Fermi level back.", "Only the nearest neighbours are listed, so longer bonds may be left out. HSE06 often makes so wide a gap too narrow, by a few tenths of an eV or, in the widest, by over 2 eV, so levels may lie further from one edge or both than is given, and one just inside the true gap may be missed. The edges' error also passes into the formation energies of charged states, and of those with a shallow or localised carrier."]}, "run_times": {"this_property": ["Our DFT code, r²SCAN single point (8 atoms, 75 k-points): 6 s on 4 vCPUs (AMD EPYC).", "Our DFT code, HSE06 single point with band energies (8 atoms, 75 k-points, bands at 3 k-points): 30 s on 16 vCPUs (AMD EPYC).", "Our DFT code, r²SCAN single point with band energies (8 atoms, 147 k-points, bands at 4 k-points): 8 s on 4 vCPUs (AMD EPYC).", "Our DFT code, r²SCAN DFPT Γ-point phonons, permittivity and Born charges with their ground state (8 atoms, 5×5×5 k-mesh, further k-points of its own for the field's response): 22 s on 16 vCPUs (AMD EPYC).", "pydefect, finite-size charge corrections, 14 runs: 1 to 3 s each on 4 vCPUs, summing to 33 s.", "Its runs, timed or not, include those on the perfect crystal, and any on an element, but not those behind its hull of competing phases."]}}